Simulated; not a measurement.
{"series": "XPS lines: the dangling bond left at site 114 in a stack of HfO₂/SiO₂ on Si(001), and in stacks of the same bonding, by the high-κ layer's share of Zr", "what_changes": "the high-κ layer's share of Zr. The atom with the hole differs too, as each member says", "about": "These values are gathered from the members' own records, and the series may have further members that aren't given here. A pair of members is compared in the methods that have both. The methods disagree on it if two put it in opposite orders, each by more than any stated margin, and it's otherwise too close to tell if one is within that margin. Signs are counted likewise. A percentage is null where the mean size is within the margin. Agreement between methods doesn't show that they're right.", "quantities": [{"quantity": "the change that the defect makes in an atom's O 1s binding energy, in eV, with the defect in charge −1", "methods_and_checks": ["XPS binding energies by ΔSCF in VASP 6.6.1, with plane waves to 420 eV and PAW potentials, in the screened hybrid HSE06, the meta-GGA r²SCAN and the GGA PBEsol, each self-consistent. A binding energy is the total energy with one core electron taken from one atom, less the ground state's, with the atoms held. The valence electrons relax about the hole. The hole is spherical and has no spin, and the other core electrons are frozen, so there are no multiplets, spin–orbit splittings, satellites or widths. The structures were relaxed beforehand in our DFT code's HSE06. The runs have the one k-point (¼, ¼, ¼). The electron leaves the cell, and the hole's periodic images are removed by this study's own solution of Komsa and Pasquarello's model, with the layers' calculated optical permittivities. That leaves a lone hole at its nearest interface, with the thick layer on each side going on for ever, and with any layer of under 8.5 Å between them as it is. No layer has free carriers. The defect has the lowest form that a search found near its site, from starts that were built by rule or proposed by learned potentials. It's named as it was built, and its bonds show what it became. Only a few of the added and near atoms have a hole. Most near ones were picked for a bond to an added atom or for the largest change of their potential in our DFT code, so they aren't typical. Each charge has the spin that a search for lower electronic states found in our DFT code, and keeps it with the hole. Of the charges that stayed at the defect, those given are up to three that HSE06 has lowest as the Fermi level crosses the gap of Si, with the one at its top, and the neutral one of a bare O vacancy. None under −4 was tried, and those over +4 only for some impurities and added protons. The defect's own images are removed by that model too, with static permittivities, and its cell is lined up with the clean stack at the far atoms. Each binding energy is calculated as a difference from the same line in a gas, and put on an absolute scale by the measured O 1s at 539.9 eV in H₂O (as given in Huang, J. Chem. Theory Comput., 20, 7990, 2024). A shift uses no measured value. The valence edge of Si is its bulk's, at the layer's middle in the clean stack, in each functional's own bands, and a crystal's includes spin–orbit coupling. Its distance from this cell's last filled level is our DFT code's, with r²SCAN's for PBEsol. A measurement from the Fermi level is higher by that level's height over the edge. Against measurements, this study's HSE06 values (r²SCAN's at metals) were off on average by 0.32 eV (28.4%) in 55 shifts of atoms at interfaces or defects (with the right sign in 50 of the 51 of 0.3 eV or more), 0.33 eV (12.1%) in 16 shifts between layers (with the right sign in 16 of the 16 of 0.3 eV or more) and 0.42 eV (42% of a typical shift of 1 eV) in 38 lines counted from another element's or from a metal's Fermi level. Our marks are 25% with nine right signs in ten for each of the first two groups, and 0.5 eV for the third. By those, the first misses. Without GeO₂'s values, whose miss led us to change Ge's PAW file, the first group was 0.29 eV (26.6%) off, and the first misses. 49 more measured values have no calculated one. A measured peak's assignment to a bonding is itself often inferred, and some were measured on another shell, as Ga's and Ge's 3d. Of the shifts in the first two groups, O's 12 were 0.50 eV (32.1%) off. As a test of the frozen core, HSE06's shifts between gas molecules were set against all-electron ΔSCF in PySCF: O 1s was, on average over 15 shifts, 0.02 eV (1%) off. Each value is one atom's, in one small model, and atoms of one bonding differ by a few tenths of an eV in a glass. The core is frozen but for the hole."], "members": [{"member": "0%: a dangling bond on Si, backed by two Si and one O (built at H114), 0.1 Å into the Si from interface 4: O110, 1.7 Å from the defect's centre, with bonds to two Si", "HSE06": -1.09, "r²SCAN": -1.04, "PBEsol": -0.91}, {"member": "100%: a dangling bond on Si, backed by two Si and one O (built at H114), 0.1 Å into the Si from interface 4: O110, 1.7 Å from the defect's centre, with bonds to two Si", "HSE06": -1.08, "r²SCAN": -1.03, "PBEsol": -0.9}, {"member": "48%: a dangling bond on Si, backed by two Si and one O (built at H114), 0.1 Å into the Si from interface 4: O110, 1.7 Å from the defect's centre, with bonds to two Si", "HSE06": -1.09, "r²SCAN": -1.03, "PBEsol": -0.91}], "agreement": {"margin": 0.1, "all methods": {"on_each_member's_sign": {"agree": 3, "disagree": 0}, "on_each_pair's_order": {"agree": 0, "disagree": 0, "too_close_to_tell": 3}}, "r²SCAN against HSE06": {"on_each_member's_sign": {"agree": 3, "disagree": 0}, "on_each_pair's_order": {"agree": 0, "disagree": 0, "too_close_to_tell": 3}, "mean_difference": 0.0533, "mean_absolute_difference_as_percent_of_the_mean_size": 4.9, "mean_absolute_difference_in_changes_between_members_as_percent_of_their_mean_size": null}, "PBEsol against HSE06": {"on_each_member's_sign": {"agree": 3, "disagree": 0}, "on_each_pair's_order": {"agree": 0, "disagree": 0, "too_close_to_tell": 3}, "mean_difference": 0.18, "mean_absolute_difference_as_percent_of_the_mean_size": 16.6, "mean_absolute_difference_in_changes_between_members_as_percent_of_their_mean_size": null}}}, {"quantity": "the change that the defect makes in an atom's Si 2p binding energy, in eV, with the defect in charge −1", "methods_and_checks": ["XPS binding energies by ΔSCF in VASP 6.6.1, with plane waves to 420 eV and PAW potentials, in the screened hybrid HSE06, the meta-GGA r²SCAN and the GGA PBEsol, each self-consistent. A binding energy is the total energy with one core electron taken from one atom, less the ground state's, with the atoms held. The valence electrons relax about the hole. The hole is spherical and has no spin, and the other core electrons are frozen, so there are no multiplets, spin–orbit splittings, satellites or widths. The structures were relaxed beforehand in our DFT code's HSE06. The runs have the one k-point (¼, ¼, ¼). The electron leaves the cell, and the hole's periodic images are removed by this study's own solution of Komsa and Pasquarello's model, with the layers' calculated optical permittivities. That leaves a lone hole at its nearest interface, with the thick layer on each side going on for ever, and with any layer of under 8.5 Å between them as it is. No layer has free carriers. The defect has the lowest form that a search found near its site, from starts that were built by rule or proposed by learned potentials. It's named as it was built, and its bonds show what it became. Only a few of the added and near atoms have a hole. Most near ones were picked for a bond to an added atom or for the largest change of their potential in our DFT code, so they aren't typical. Each charge has the spin that a search for lower electronic states found in our DFT code, and keeps it with the hole. Of the charges that stayed at the defect, those given are up to three that HSE06 has lowest as the Fermi level crosses the gap of Si, with the one at its top, and the neutral one of a bare O vacancy. None under −4 was tried, and those over +4 only for some impurities and added protons. The defect's own images are removed by that model too, with static permittivities, and its cell is lined up with the clean stack at the far atoms. Each binding energy is calculated as a difference from the same line in a gas, and put on an absolute scale by the measured Si 2p at 107.3 eV in SiH₄ (as given in Ozaki, arXiv:1607.05544, 2016). A shift uses no measured value. The valence edge of Si is its bulk's, at the layer's middle in the clean stack, in each functional's own bands, and a crystal's includes spin–orbit coupling. Its distance from this cell's last filled level is our DFT code's, with r²SCAN's for PBEsol. A measurement from the Fermi level is higher by that level's height over the edge. Against measurements, this study's HSE06 values (r²SCAN's at metals) were off on average by 0.32 eV (28.4%) in 55 shifts of atoms at interfaces or defects (with the right sign in 50 of the 51 of 0.3 eV or more), 0.33 eV (12.1%) in 16 shifts between layers (with the right sign in 16 of the 16 of 0.3 eV or more) and 0.42 eV (42% of a typical shift of 1 eV) in 38 lines counted from another element's or from a metal's Fermi level. Our marks are 25% with nine right signs in ten for each of the first two groups, and 0.5 eV for the third. By those, the first misses. Without GeO₂'s values, whose miss led us to change Ge's PAW file, the first group was 0.29 eV (26.6%) off, and the first misses. 49 more measured values have no calculated one. A measured peak's assignment to a bonding is itself often inferred, and some were measured on another shell, as Ga's and Ge's 3d. Of the shifts in the first two groups, Si's 36 were 0.20 eV (10.8%) off. As a test of the frozen core, HSE06's shifts between gas molecules were set against all-electron ΔSCF in PySCF: Si 2p was, on average over 5 shifts, 0.26 eV (12%) too large. Each value is one atom's, in one small model, and atoms of one bonding differ by a few tenths of an eV in a glass. The core is frozen but for the hole."], "members": [{"member": "0%: a dangling bond on Si, backed by two Si and one O (built at H114), 0.1 Å into the Si from interface 4: Si4, 0.0 Å from the defect's centre, with bonds to two Si and one O", "HSE06": -1.63, "r²SCAN": -1.61, "PBEsol": -1.37}, {"member": "100%: a dangling bond on Si, backed by two Si and one O (built at H114), 0.1 Å into the Si from interface 4: Si4, 0.0 Å from the defect's centre, with bonds to two Si and one O", "HSE06": -1.63, "r²SCAN": -1.6, "PBEsol": -1.37}, {"member": "48%: a dangling bond on Si, backed by two Si and one O (built at H114), 0.1 Å into the Si from interface 4: Si4, 0.0 Å from the defect's centre, with bonds to two Si and one O", "HSE06": -1.63, "r²SCAN": -1.61, "PBEsol": -1.37}], "agreement": {"margin": 0.1, "all methods": {"on_each_member's_sign": {"agree": 3, "disagree": 0}, "on_each_pair's_order": {"agree": 0, "disagree": 0, "too_close_to_tell": 3}}, "r²SCAN against HSE06": {"on_each_member's_sign": {"agree": 3, "disagree": 0}, "on_each_pair's_order": {"agree": 0, "disagree": 0, "too_close_to_tell": 3}, "mean_difference": 0.0233, "mean_absolute_difference_as_percent_of_the_mean_size": 1.4, "mean_absolute_difference_in_changes_between_members_as_percent_of_their_mean_size": null}, "PBEsol against HSE06": {"on_each_member's_sign": {"agree": 3, "disagree": 0}, "on_each_pair's_order": {"agree": 0, "disagree": 0, "too_close_to_tell": 3}, "mean_difference": 0.26, "mean_absolute_difference_as_percent_of_the_mean_size": 16.0, "mean_absolute_difference_in_changes_between_members_as_percent_of_their_mean_size": null}}}, {"quantity": "the change that the defect makes in an atom's O 1s binding energy, in eV, with the defect in charge 0", "methods_and_checks": ["XPS binding energies by ΔSCF in VASP 6.6.1, with plane waves to 420 eV and PAW potentials, in the screened hybrid HSE06, the meta-GGA r²SCAN and the GGA PBEsol, each self-consistent. A binding energy is the total energy with one core electron taken from one atom, less the ground state's, with the atoms held. The valence electrons relax about the hole. The hole is spherical and has no spin, and the other core electrons are frozen, so there are no multiplets, spin–orbit splittings, satellites or widths. The structures were relaxed beforehand in our DFT code's HSE06. The runs have the one k-point (¼, ¼, ¼). The electron leaves the cell, and the hole's periodic images are removed by this study's own solution of Komsa and Pasquarello's model, with the layers' calculated optical permittivities. That leaves a lone hole at its nearest interface, with the thick layer on each side going on for ever, and with any layer of under 8.5 Å between them as it is. No layer has free carriers. The defect has the lowest form that a search found near its site, from starts that were built by rule or proposed by learned potentials. It's named as it was built, and its bonds show what it became. Only a few of the added and near atoms have a hole. Most near ones were picked for a bond to an added atom or for the largest change of their potential in our DFT code, so they aren't typical. Each charge has the spin that a search for lower electronic states found in our DFT code, and keeps it with the hole. Of the charges that stayed at the defect, those given are up to three that HSE06 has lowest as the Fermi level crosses the gap of Si, with the one at its top, and the neutral one of a bare O vacancy. None under −4 was tried, and those over +4 only for some impurities and added protons. The defect's own images are removed by that model too, with static permittivities, and its cell is lined up with the clean stack at the far atoms. Each binding energy is calculated as a difference from the same line in a gas, and put on an absolute scale by the measured O 1s at 539.9 eV in H₂O (as given in Huang, J. Chem. Theory Comput., 20, 7990, 2024). A shift uses no measured value. The valence edge of Si is its bulk's, at the layer's middle in the clean stack, in each functional's own bands, and a crystal's includes spin–orbit coupling. Its distance from this cell's last filled level is our DFT code's, with r²SCAN's for PBEsol. A measurement from the Fermi level is higher by that level's height over the edge. Against measurements, this study's HSE06 values (r²SCAN's at metals) were off on average by 0.32 eV (28.4%) in 55 shifts of atoms at interfaces or defects (with the right sign in 50 of the 51 of 0.3 eV or more), 0.33 eV (12.1%) in 16 shifts between layers (with the right sign in 16 of the 16 of 0.3 eV or more) and 0.42 eV (42% of a typical shift of 1 eV) in 38 lines counted from another element's or from a metal's Fermi level. Our marks are 25% with nine right signs in ten for each of the first two groups, and 0.5 eV for the third. By those, the first misses. Without GeO₂'s values, whose miss led us to change Ge's PAW file, the first group was 0.29 eV (26.6%) off, and the first misses. 49 more measured values have no calculated one. A measured peak's assignment to a bonding is itself often inferred, and some were measured on another shell, as Ga's and Ge's 3d. Of the shifts in the first two groups, O's 12 were 0.50 eV (32.1%) off. As a test of the frozen core, HSE06's shifts between gas molecules were set against all-electron ΔSCF in PySCF: O 1s was, on average over 15 shifts, 0.02 eV (1%) off. Each value is one atom's, in one small model, and atoms of one bonding differ by a few tenths of an eV in a glass. The core is frozen but for the hole."], "members": [{"member": "0%: a dangling bond on Si, backed by two Si and one O (built at H114), 0.5 Å into the Si from interface 4: O110, 1.6 Å from the defect's centre, with bonds to two Si", "HSE06": -0.08, "r²SCAN": -0.09}, {"member": "100%: a dangling bond on Si, backed by two Si and one O (built at H114), 0.5 Å into the Si from interface 4: O110, 1.6 Å from the defect's centre, with bonds to two Si", "HSE06": -0.08, "r²SCAN": -0.08}, {"member": "48%: a dangling bond on Si, backed by two Si and one O (built at H114), 0.5 Å into the Si from interface 4: O110, 1.6 Å from the defect's centre, with bonds to two Si", "HSE06": -0.08, "r²SCAN": -0.08}], "agreement": {"margin": 0.1, "r²SCAN against HSE06": {"on_each_member's_sign": {"agree": 0, "disagree": 0, "too_close_to_tell": 3}, "on_each_pair's_order": {"agree": 0, "disagree": 0, "too_close_to_tell": 3}, "mean_difference": -0.00333, "mean_absolute_difference_as_percent_of_the_mean_size": null, "mean_absolute_difference_in_changes_between_members_as_percent_of_their_mean_size": null}}}, {"quantity": "the change that the defect makes in an atom's O 1s binding energy, in eV, with the defect in charge +1", "methods_and_checks": ["XPS binding energies by ΔSCF in VASP 6.6.1, with plane waves to 420 eV and PAW potentials, in the screened hybrid HSE06, the meta-GGA r²SCAN and the GGA PBEsol, each self-consistent. A binding energy is the total energy with one core electron taken from one atom, less the ground state's, with the atoms held. The valence electrons relax about the hole. The hole is spherical and has no spin, and the other core electrons are frozen, so there are no multiplets, spin–orbit splittings, satellites or widths. The structures were relaxed beforehand in our DFT code's HSE06. The runs have the one k-point (¼, ¼, ¼). The electron leaves the cell, and the hole's periodic images are removed by this study's own solution of Komsa and Pasquarello's model, with the layers' calculated optical permittivities. That leaves a lone hole at its nearest interface, with the thick layer on each side going on for ever, and with any layer of under 8.5 Å between them as it is. No layer has free carriers. The defect has the lowest form that a search found near its site, from starts that were built by rule or proposed by learned potentials. It's named as it was built, and its bonds show what it became. Only a few of the added and near atoms have a hole. Most near ones were picked for a bond to an added atom or for the largest change of their potential in our DFT code, so they aren't typical. Each charge has the spin that a search for lower electronic states found in our DFT code, and keeps it with the hole. Of the charges that stayed at the defect, those given are up to three that HSE06 has lowest as the Fermi level crosses the gap of Si, with the one at its top, and the neutral one of a bare O vacancy. None under −4 was tried, and those over +4 only for some impurities and added protons. The defect's own images are removed by that model too, with static permittivities, and its cell is lined up with the clean stack at the far atoms. Each binding energy is calculated as a difference from the same line in a gas, and put on an absolute scale by the measured O 1s at 539.9 eV in H₂O (as given in Huang, J. Chem. Theory Comput., 20, 7990, 2024). A shift uses no measured value. The valence edge of Si is its bulk's, at the layer's middle in the clean stack, in each functional's own bands, and a crystal's includes spin–orbit coupling. Its distance from this cell's last filled level is our DFT code's, with r²SCAN's for PBEsol. A measurement from the Fermi level is higher by that level's height over the edge. Against measurements, this study's HSE06 values (r²SCAN's at metals) were off on average by 0.32 eV (28.4%) in 55 shifts of atoms at interfaces or defects (with the right sign in 50 of the 51 of 0.3 eV or more), 0.33 eV (12.1%) in 16 shifts between layers (with the right sign in 16 of the 16 of 0.3 eV or more) and 0.42 eV (42% of a typical shift of 1 eV) in 38 lines counted from another element's or from a metal's Fermi level. Our marks are 25% with nine right signs in ten for each of the first two groups, and 0.5 eV for the third. By those, the first misses. Without GeO₂'s values, whose miss led us to change Ge's PAW file, the first group was 0.29 eV (26.6%) off, and the first misses. 49 more measured values have no calculated one. A measured peak's assignment to a bonding is itself often inferred, and some were measured on another shell, as Ga's and Ge's 3d. Of the shifts in the first two groups, O's 12 were 0.50 eV (32.1%) off. As a test of the frozen core, HSE06's shifts between gas molecules were set against all-electron ΔSCF in PySCF: O 1s was, on average over 15 shifts, 0.02 eV (1%) off. Each value is one atom's, in one small model, and atoms of one bonding differ by a few tenths of an eV in a glass. The core is frozen but for the hole."], "members": [{"member": "0%: a dangling bond on Si, backed by two Si and one O (built at H114), 1.0 Å into the Si from interface 4: O110, 1.6 Å from the defect's centre, with bonds to two Si", "HSE06": 0.72}, {"member": "100%: a dangling bond on Si, backed by two Si and one O (built at H114), 1.0 Å into the Si from interface 4: O110, 1.6 Å from the defect's centre, with bonds to two Si", "HSE06": 0.72}, {"member": "48%: a dangling bond on Si, backed by two Si and one O (built at H114), 1.0 Å into the Si from interface 4: O110, 1.6 Å from the defect's centre, with bonds to two Si", "HSE06": 0.72}]}]}